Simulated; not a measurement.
{"formula": "Ag2GeTe3", "space_group": "Cmc2_1", "property": "band gap under pressure", "method": {"name": "r²SCAN+rVV10, from cells of slightly less and more volume with the shape and atoms relaxed, at 0 K", "program": "dft", "known_error": "In our tests of r²SCAN on nine mostly stiff crystals without moments, the gap's dE/d ln V was on average 1.0 eV from the measured one and its dE/dP 7 meV per GPa, though a soft crystal's error per GPa can be many times that."}, "notes": ["The remaining notes are on the crystal's structure and ground state.", "The ground state's two gaps alone don't show whether spin–orbit coupling has inverted the bands.", "r²SCAN+rVV10 puts Cu's and Ag's filled d levels too high, so such a compound's gap is typically 0.6 to 1.1 eV too narrow, and can close.", "With spin–orbit coupling a gap in r²SCAN+rVV10 is usually too narrow, unless the bands are inverted, so it needn't be nearer the real one than the gap without."], "caution": "Some of these results are doubtful; see the notes after them.", "structure": {"cell": {"a": 13.237, "b": 7.665, "c": 7.277}, "sites": [["Ag", "8b", 0.1619, 0.1603, 0], ["Ge", "4a", 0, 0.3379, 0.4751], ["Te", "4a", 0, 0.3388, 0.8473], ["Te", "8b", 0.1621, 0.1807, 0.3775]], "relaxed_in": "r²SCAN+rVV10", "starting_structure": "a calculated one from the Alexandria database"}, "values": {"gap_slope_with_pressure_meV_per_GPa": 41.3, "gap_slope_with_log_volume_eV": -1.9, "least_direct_gap_slope_with_log_volume_eV": -1.93, "hydrostatic_bulk_modulus_GPa": 46.1}, "ground_state": {"method": "r²SCAN+rVV10", "program": "dft", "energy_above_hull_meV_per_atom": 19, "band_gap_eV": 0.31, "band_gap_with_spin_orbit_eV": 0.12, "magnetic_order": "none"}, "notes_on_the_results": {"notes": ["With 1% less and more volume (steps of 0.01 in ln V), and the shape and atoms relaxed, the pressure changes by +0.47 and −0.45 GPa, which is a bulk modulus of 46.1 GPa. Each 1% of volume changes a by 0.34%, b by 0.35% and c by 0.30%.", "The r²SCAN+rVV10 gap changes by +20 meV when squeezed and by −19 meV when stretched, so dE/d ln V is −1.90 eV and dE/dP is 41.3 meV per GPa.", "The least direct gap changes by +20 meV when squeezed and by −19 meV when stretched, so its dE/d ln V is −1.93 eV and its dE/dP is 41.8 meV per GPa.", "Spin–orbit coupling more than halves the gap in r²SCAN+rVV10, so these values, which leave it out, may be far off.", "The remaining notes are on the crystal's structure and ground state.", "Another structure of this formula, one from our own calculations in space group Cc, lies 6 meV per atom below the crystal."]}, "run_times": {"this_property": ["r²SCAN+rVV10 relaxation in a fixed cell, 6 runs (12 atoms, 5×5×5 k-mesh): from 14 s (1 step) to 36 s (5 steps) on 16 vCPUs (AMD EPYC), summing to 2.5 min.", "r²SCAN+rVV10 single point with band energies, 3 runs (12 atoms, 72 k-points, bands at 38 k-points): 14 to 16 s each on 16 vCPUs (AMD EPYC), summing to 44 s.", "Together these used 51 vCPU-minutes."]}}